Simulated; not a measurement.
{"formula": "Fe2Pd5Cu", "space_group": "I4/mmm", "property": "altermagnetism and spin splitting", "method": {"name": "r²SCAN", "program": "dft", "known_error": "Its classing of a given order agreed with a second analysis for all 137 antiferromagnets in our tests, so it is as sure as the calculated order and structure."}, "notes": ["In the calculated order, spins are opposed in all of the Fe–Fe pairs at 3.65 Å and in none at 3.92 Å. The real crystal's pattern can be another.", "The remaining notes are on the crystal's structure and ground state.", "r²SCAN puts the magnetic metals Cr, Fe and Co too low in energy beside many of their compounds, so one that has been made can seem unstable, most of all where that element is among its competing phases.", "r²SCAN can give a metal moments that are too large, or that the real one lacks, and can choose the wrong order."], "values": {"is_altermagnet": false, "largest_spin_moment_within_a_sphere_μB": 3.58, "best_other_order_less_best_altermagnet_meV_per_magnetic_atom": -138}, "structure": {"cell": {"a": 5.541, "c": 7.296}, "sites": [["Fe", "4c", 0, 0.5, 0], ["Pd", "2a", 0, 0, 0], ["Pd", "8f", 0.25, 0.25, 0.25], ["Cu", "2b", 0, 0, 0.5]], "relaxed_in": "r²SCAN", "starting_structure": "a calculated one from the Alexandria database"}, "ground_state": {"method": "r²SCAN", "program": "dft", "energy_above_hull_meV_per_atom": 21, "magnetic_order": "antiferromagnetic"}, "notes_on_the_results": {"notes": ["It isn't an altermagnet, since a translation takes one spin's atoms to the other's, which makes the two spins' bands the same at every k-point. Of the orders that were searched, the best altermagnet lies 138 meV per Fe higher. That compares the best order of each sort on the structure and k-points of the search's rougher runs, and so leaves out what each gains by relaxing."]}}